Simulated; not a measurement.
{"formula": "Mn2SiO4", "space_group": "Pnma", "property": "sound speeds, the Debye temperature, and rough estimates of the thermal conductivity", "method": {"name": "Christoffel's equation for sound, starting from the crystal as relaxed in PBE", "program": "dft", "run_in": "PBE", "by_quantity": ["Debye temperature, longitudinal speed of sound, transverse speed of sound: PBE, from the elastic constants"], "in_general": "The elastic constants, from strained cells in the ground state's own method, give the speeds and the Debye temperature. Cahill's model gives the conductivity of a glass, and Slack's formula a rough one for the crystal, with no scattering calculated and the anharmonicity guessed from Poisson's ratio. In our test on 51 measured crystals, with r²SCAN's elastic constants, Slack's was typically off by a factor of 2.6, either way. The ground state's own program gives the stresses. Our own scripts fit the elastic constants to them, and apply the published formulas."}, "structure": {"cell": {"a": 10.634, "b": 6.291, "c": 4.93}, "sites": [["Mn", "4a", 0, 0, 0], ["Mn", "4c", 0.2168, 0.25, 0.4836], ["Si", "4c", 0.4032, 0.25, 0.926], ["O", "4c", 0.0477, 0.25, 0.7117], ["O", "4c", 0.4057, 0.25, 0.2578], ["O", "8d", 0.1641, 0.5395, 0.2853]], "relaxed_in": "PBE", "starting_structure": "a measured one from the Crystallography Open Database"}, "values": {"longitudinal_sound_speed_of_a_polycrystal_in_km/s": 6.39, "shear_sound_speed_of_a_polycrystal_in_km/s": 3.08, "Debye_mean_of_the_sound_speeds_in_km/s": 3.42, "highest_sound_speed_in_any_direction_in_km/s": 7.44, "lowest_sound_speed_in_any_direction_in_km/s": 2.37, "acoustic_impedance_of_a_polycrystal_in_MRayl": 26.0, "Debye_temperature_from_the_elastic_constants_in_K": 447, "least_lattice_thermal_conductivity_at_300_K_by_Cahill's_model_in_W/(m_K)": 1.13, "lattice_thermal_conductivity_at_300_K_by_Slack's_formula_in_W/(m_K)": 1.4}, "notes_on_the_results": {"notes": ["Sound, from the elastic constants by the DFT code's PBE: in a polycrystal 6.39 km/s lengthwise and 3.08 in shear, from a bulk modulus of 115 GPa, a shear modulus of 38.6 GPa and a density of 4.07 g/cm³. Its acoustic impedance is 26.0 MRayl.", "The three waves' speeds in km/s are 5.94, 3.10 and 2.37 along a; 6.85, 3.02 and 2.37 along b; 7.44, 3.10 and 3.02 along c. Over all directions they range from 2.37 to 7.44.", "Debye temperature: 447 K, from a mean speed of 3.42 km/s, which is over the single crystal's directions and weights the slowest waves most.", "Cahill's model gives 1.13 W/(m K) at 300 K for the conductivity that its lattice would have as a glass, which is roughly the least that it could have.", "Slack's formula gives 1.4 W/(m K) at 300 K, for 28 atoms in the primitive cell and a Grüneisen parameter of 2.12, which is only guessed from Poisson's ratio, 0.35. No scattering of phonons was calculated."]}, "run_times": {"this_calculation": ["PBE relaxation in a fixed cell for the elastic constants, 7 runs (28 atoms, 60 k-points, spin-polarised): from 22 s (1 step) to 2.1 min (6 steps) on 16 vCPUs, summing to 8.0 min."]}}